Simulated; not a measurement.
{"material": "amorphous Ta₀.₇Y₀.₃O₂.₂ on 4H-SiC", "family": "amorphous insulators on GaN and silicon carbide", "design": {"channel": "4H-SiC", "host": "Ta", "guest": "Y", "share": 0.3, "nitrogen": 0}, "what": "one periodic stack of amorphous Ta₀.₇Y₀.₃O₂.₂ and 4H-SiC(0001), with two interfaces", "formula": "Ta21Y9C120H24O78Si120", "method": "Quenched from the melt with the learned potential PET-MAD, and partly relaxed in r²SCAN with the channel's inner planes held. The barriers use this stack's line-up, HSE06 edges for the channel, and dielectric-dependent PBE0 edges for the vibrating glass. The channel is two mirrored halves, whose backs are capped with hydrogen and face each other across a gap.", "check_against_measurements": {"summary": "Barriers for holes were compared with 18 photoemission values from three groups, mostly of simple oxides on GaN. A change of insulator within one group's values was 0.63 eV off, against 1.03 eV for predicting no change, but among the metal oxides alone it was hardly better than predicting no change. Barriers for electrons failed the same check (1.6 eV off, no better than no change), and oxynitrides, the interface's own dipole and the other properties are unchecked.", "properties": {"barrier for holes": {"bar": "missed, with an error in a change of 0.63 eV, where 0.5 was allowed and predicting no change gives 1.03", "least_change_taken_as_resolved": "0.65 eV"}}, "failed": {"barrier for electrons": "an error in a change of 1.63 eV, against a bar of 0.50 and 1.60 for predicting no change"}}, "known_limit": "Against 12 measured cases on GaN and SiC, ten of this method's conduction edges were within about 0.8 eV, as often high as low. MgO's was about 3 eV too low, and that of an oxide of Al and Ti 1.5 eV too high. So a change in the barrier for electrons between insulators was no better than predicting none.", "caveats": ["By our own rule, a cell is partly crystallised if its cations' strongest Bragg peak is over half a perfect crystal's. Glassy ones have 0.15 to 0.4 of it, and some lie between.", "The hybrid's gaps of these glasses can miss those of real films by about 2 eV either way. Silica's is 9.9 eV against a measured 8.9 (Afanas'ev and Stesmans, 2000), and MgO's barriers on GaN are 2.3 eV for holes and 0.1 for electrons, against a measured 1.2 and 2.8 (Supardan and colleagues, 2019)."], "quench_ps": 13.8, "partly_crystallised": false, "strongest_bragg_peak_of_the_cations": 0.295, "barriers_ev": {"electrons": 0.423, "holes": 2.294}, "r2scan_gap_at_one_k_point_ev": 2.585, "largest_force_left_ev_angstrom": 0.084, "structure_from_learned_potential": {"lattice_angstrom": [[9.228, 5.328, 0.0], [-9.228, 5.328, 0.0], [0.0, 0.0, 46.221]], "sites_fractional": [["Si", 0.9954, 0.5003, 0.5909], ["Si", 0.1675, 0.832, 0.5944], ["Si", 0.9998, 0.0037, 0.5933], ["Si", 0.1684, 0.3403, 0.5938], ["Si", 0.3385, 0.6711, 0.5924], ["Si", 0.3308, 0.1667, 0.5954], ["Si", 0.5046, 0.5062, 0.5938], ["Si", 0.6649, 0.8401, 0.5931], ["Si", 0.4978, 0.0036, 0.5921], ["Si", 0.6646, 0.3365, 0.5908], ["Si", 0.8329, 0.6705, 0.5906], ["Si", 0.8305, 0.1717, 0.593], ["C", 0.1662, 0.6665, 0.5795], ["C", 0.3306, 0.0017, 0.58], ["C", 0.1666, 0.1701, 0.5806], ["C", 0.337, 0.5031, 0.5794], ["C", 0.501, 0.839, 0.5785], ["C", 0.4964, 0.335, 0.5801], ["C", 0.666, 0.6729, 0.5792], ["C", 0.8335, 0.0047, 0.5801], ["C", 0.665, 0.1692, 0.5785], ["C", 0.8314, 0.5029, 0.5777], ["C", 0.0026, 0.8375, 0.5799], ["C", 0.9988, 0.3344, 0.5793], ["Si", 0.1667, 0.6668, 0.5386], ["Si", 0.3326, 0.0003, 0.5389], ["Si", 0.1669, 0.1673, 0.5391], ["Si", 0.3342, 0.5002, 0.5387], ["Si", 0.5002, 0.8342, 0.5382], ["Si", 0.4984, 0.3332, 0.5388], ["Si", 0.6657, 0.6677, 0.5384], ["Si", 0.8334, 0.0009, 0.5387], ["Si", 0.6663, 0.1668, 0.538], ["Si", 0.833, 0.5004, 0.5375], ["Si", 0.0012, 0.8346, 0.5387], ["Si", 0.9999, 0.3331, 0.5384], ["C", 0.1667, 0.5, 0.5249], ["C", 0.3333, 0.8333, 0.5249], ["C", 0.1667, 1.0, 0.5249], ["C", 0.3333, 0.3333, 0.5249], ["C", 0.5, 0.6667, 0.5249], ["C", 0.5, 0.1667, 0.5249], ["C", 0.6667, 0.5, 0.5249], ["C", 0.8333, 0.8333, 0.5249], ["C", 0.6667, 1.0, 0.5249], ["C", 0.8333, 0.3333, 0.5249], ["C", 0.0, 0.6667, 0.5249], ["C", 0.0, 0.1667, 0.5249], ["Si", 0.1667, 0.5, 0.4839], ["Si", 0.3333, 0.8333, 0.4839], ["Si", 0.1667, 1.0, 0.4839], ["Si", 0.3333, 0.3333, 0.4839], ["Si", 0.5, 0.6667, 0.4839], ["Si", 0.5, 0.1667, 0.4839], ["Si", 0.6667, 0.5, 0.4839], ["Si", 0.8333, 0.8333, 0.4839], ["Si", 0.6667, 1.0, 0.4839], ["Si", 0.8333, 0.3333, 0.4839], ["Si", 0.0, 0.6667, 0.4839], ["Si", 0.0, 0.1667, 0.4839], ["C", 0.1667, 0.6667, 0.4703], ["C", 0.3333, 0.0, 0.4703], ["C", 0.1667, 0.1667, 0.4703], ["C", 0.3333, 0.5, 0.4703], ["C", 0.5, 0.8333, 0.4703], ["C", 0.5, 0.3333, 0.4703], ["C", 0.6667, 0.6667, 0.4703], ["C", 0.8333, 0.0, 0.4703], ["C", 0.6667, 0.1667, 0.4703], ["C", 0.8333, 0.5, 0.4703], ["C", 0.0, 0.8333, 0.4703], ["C", 0.0, 0.3333, 0.4703], ["Si", 0.1667, 0.6667, 0.4295], ["Si", 0.3333, 0.0, 0.4295], ["Si", 0.1667, 0.1667, 0.4295], ["Si", 0.3333, 0.5, 0.4295], ["Si", 0.5, 0.8333, 0.4295], ["Si", 0.5, 0.3333, 0.4295], ["Si", 0.6667, 0.6667, 0.4295], ["Si", 0.8333, 0.0, 0.4295], ["Si", 0.6667, 0.1667, 0.4295], ["Si", 0.8333, 0.5, 0.4295], ["Si", 0.0, 0.8333, 0.4295], ["Si", 0.0, 0.3333, 0.4295], ["C", 1.0, 0.5, 0.416], ["C", 0.1667, 0.8333, 0.416], ["C", 0.0, 0.0, 0.416], ["C", 0.1667, 0.3333, 0.416], ["C", 0.3333, 0.6667, 0.416], ["C", 0.3333, 0.1667, 0.416], ["C", 0.5, 0.5, 0.416], ["C", 0.6667, 0.8333, 0.416], ["C", 0.5, 1.0, 0.416], ["C", 0.6667, 0.3333, 0.416], ["C", 0.8333, 0.6667, 0.416], ["C", 0.8333, 0.1667, 0.416], ["Si", 1.0, 0.5, 0.375], ["Si", 0.1667, 0.8333, 0.375], ["Si", 0.0, 0.0, 0.375], ["Si", 0.1667, 0.3333, 0.375], ["Si", 0.3333, 0.6667, 0.375], ["Si", 0.3333, 0.1667, 0.375], ["Si", 0.5, 0.5, 0.375], ["Si", 0.6667, 0.8333, 0.375], ["Si", 0.5, 1.0, 0.375], ["Si", 0.6667, 0.3333, 0.375], ["Si", 0.8333, 0.6667, 0.375], ["Si", 0.8333, 0.1667, 0.375], ["C", 0.1667, 0.6667, 0.3613], ["C", 0.3333, 0.0, 0.3613], ["C", 0.1667, 0.1667, 0.3613], ["C", 0.3333, 0.5, 0.3613], ["C", 0.5, 0.8333, 0.3613], ["C", 0.5, 0.3333, 0.3613], ["C", 0.6667, 0.6667, 0.3613], ["C", 0.8333, 0.0, 0.3613], ["C", 0.6667, 0.1667, 0.3613], ["C", 0.8333, 0.5, 0.3613], ["C", 0.0, 0.8333, 0.3613], ["C", 0.0, 0.3333, 0.3613], ["H", 0.1667, 0.6667, 0.3382], ["H", 0.3333, 0.0, 0.3382], ["H", 0.1667, 0.1667, 0.3382], ["H", 0.3333, 0.5, 0.3382], ["H", 0.5, 0.8333, 0.3382], ["H", 0.5, 0.3333, 0.3382], ["H", 0.6667, 0.6667, 0.3382], ["H", 0.8333, 0.0, 0.3382], ["H", 0.6667, 0.1667, 0.3382], ["H", 0.8333, 0.5, 0.3382], ["H", 0.0, 0.8333, 0.3382], ["H", 0.0, 0.3333, 0.3382], ["Si", 0.9961, 0.4995, 0.9994], ["Si", 0.167, 0.8408, 0.9996], ["Si", 0.9975, 0.0017, 0.0006], ["Si", 0.1621, 0.336, 0.9997], ["Si", 0.3345, 0.6706, 0.9997], ["Si", 0.3361, 0.1701, 0.0026], ["Si", 0.4955, 0.4992, 0.0012], ["Si", 0.6638, 0.8322, 0.0002], ["Si", 0.5014, 0.9993, 0.0013], ["Si", 0.6638, 0.3297, 0.999], ["Si", 0.8309, 0.6636, 0.9976], ["Si", 0.8338, 0.1717, 0.9986], ["C", 0.1651, 0.6699, 0.0118], ["C", 0.3347, 0.0016, 0.0144], ["C", 0.1656, 0.1689, 0.0138], ["C", 0.3299, 0.5016, 0.0137], ["C", 0.4992, 0.8331, 0.0147], ["C", 0.5017, 0.3359, 0.0142], ["C", 0.6656, 0.6659, 0.0129], ["C", 0.8315, 0.0022, 0.0126], ["C", 0.6668, 0.1669, 0.0138], ["C", 0.83, 0.4982, 0.0129], ["C", 0.9969, 0.8335, 0.0129], ["C", 0.9979, 0.335, 0.014], ["Si", 0.1662, 0.6672, 0.0537], ["Si", 0.3335, 0.9999, 0.0549], ["Si", 0.1662, 0.1672, 0.0546], ["Si", 0.3325, 0.5004, 0.0545], ["Si", 0.4999, 0.8331, 0.0548], ["Si", 0.501, 0.334, 0.0548], ["Si", 0.6669, 0.6665, 0.0541], ["Si", 0.8329, 0.0006, 0.054], ["Si", 0.6673, 0.1671, 0.0544], ["Si", 0.8325, 0.4995, 0.0539], ["Si", 0.9991, 0.8329, 0.054], ["Si", 0.9993, 0.3335, 0.0544], ["C", 0.1667, 0.5, 0.068], ["C", 0.3333, 0.8333, 0.068], ["C", 0.1667, 1.0, 0.068], ["C", 0.3333, 0.3333, 0.068], ["C", 0.5, 0.6667, 0.068], ["C", 0.5, 0.1667, 0.068], ["C", 0.6667, 0.5, 0.068], ["C", 0.8333, 0.8333, 0.068], ["C", 0.6667, 1.0, 0.068], ["C", 0.8333, 0.3333, 0.068], ["C", 0.0, 0.6667, 0.068], ["C", 0.0, 0.1667, 0.068], ["Si", 0.1667, 0.5, 0.1089], ["Si", 0.3333, 0.8333, 0.1089], ["Si", 0.1667, 1.0, 0.1089], ["Si", 0.3333, 0.3333, 0.1089], ["Si", 0.5, 0.6667, 0.1089], ["Si", 0.5, 0.1667, 0.1089], ["Si", 0.6667, 0.5, 0.1089], ["Si", 0.8333, 0.8333, 0.1089], ["Si", 0.6667, 1.0, 0.1089], ["Si", 0.8333, 0.3333, 0.1089], ["Si", 0.0, 0.6667, 0.1089], ["Si", 0.0, 0.1667, 0.1089], ["C", 0.1667, 0.6667, 0.1226], ["C", 0.3333, 0.0, 0.1226], ["C", 0.1667, 0.1667, 0.1226], ["C", 0.3333, 0.5, 0.1226], ["C", 0.5, 0.8333, 0.1226], ["C", 0.5, 0.3333, 0.1226], ["C", 0.6667, 0.6667, 0.1226], ["C", 0.8333, 0.0, 0.1226], ["C", 0.6667, 0.1667, 0.1226], ["C", 0.8333, 0.5, 0.1226], ["C", 0.0, 0.8333, 0.1226], ["C", 0.0, 0.3333, 0.1226], ["Si", 0.1667, 0.6667, 0.1634], ["Si", 0.3333, 0.0, 0.1634], ["Si", 0.1667, 0.1667, 0.1634], ["Si", 0.3333, 0.5, 0.1634], ["Si", 0.5, 0.8333, 0.1634], ["Si", 0.5, 0.3333, 0.1634], ["Si", 0.6667, 0.6667, 0.1634], ["Si", 0.8333, 0.0, 0.1634], ["Si", 0.6667, 0.1667, 0.1634], ["Si", 0.8333, 0.5, 0.1634], ["Si", 0.0, 0.8333, 0.1634], ["Si", 0.0, 0.3333, 0.1634], ["C", 1.0, 0.5, 0.1769], ["C", 0.1667, 0.8333, 0.1769], ["C", 0.0, 0.0, 0.1769], ["C", 0.1667, 0.3333, 0.1769], ["C", 0.3333, 0.6667, 0.1769], ["C", 0.3333, 0.1667, 0.1769], ["C", 0.5, 0.5, 0.1769], ["C", 0.6667, 0.8333, 0.1769], ["C", 0.5, 1.0, 0.1769], ["C", 0.6667, 0.3333, 0.1769], ["C", 0.8333, 0.6667, 0.1769], ["C", 0.8333, 0.1667, 0.1769], ["Si", 1.0, 0.5, 0.2179], ["Si", 0.1667, 0.8333, 0.2179], ["Si", 0.0, 0.0, 0.2179], ["Si", 0.1667, 0.3333, 0.2179], ["Si", 0.3333, 0.6667, 0.2179], ["Si", 0.3333, 0.1667, 0.2179], ["Si", 0.5, 0.5, 0.2179], ["Si", 0.6667, 0.8333, 0.2179], ["Si", 0.5, 1.0, 0.2179], ["Si", 0.6667, 0.3333, 0.2179], ["Si", 0.8333, 0.6667, 0.2179], ["Si", 0.8333, 0.1667, 0.2179], ["C", 0.1667, 0.6667, 0.2315], ["C", 0.3333, 0.0, 0.2315], ["C", 0.1667, 0.1667, 0.2315], ["C", 0.3333, 0.5, 0.2315], ["C", 0.5, 0.8333, 0.2315], ["C", 0.5, 0.3333, 0.2315], ["C", 0.6667, 0.6667, 0.2315], ["C", 0.8333, 0.0, 0.2315], ["C", 0.6667, 0.1667, 0.2315], ["C", 0.8333, 0.5, 0.2315], ["C", 0.0, 0.8333, 0.2315], ["C", 0.0, 0.3333, 0.2315], ["H", 0.1667, 0.6667, 0.2547], ["H", 0.3333, 0.0, 0.2547], ["H", 0.1667, 0.1667, 0.2547], ["H", 0.3333, 0.5, 0.2547], ["H", 0.5, 0.8333, 0.2547], ["H", 0.5, 0.3333, 0.2547], ["H", 0.6667, 0.6667, 0.2547], ["H", 0.8333, 0.0, 0.2547], ["H", 0.6667, 0.1667, 0.2547], ["H", 0.8333, 0.5, 0.2547], ["H", 0.0, 0.8333, 0.2547], ["H", 0.0, 0.3333, 0.2547], ["O", 0.5168, 0.5158, 0.7494], ["Ta", 0.4462, 0.7046, 0.8314], ["Ta", 0.6312, 0.1442, 0.9356], ["O", 0.6501, 0.3062, 0.9636], ["O", 0.2603, 0.481, 0.6846], ["O", 0.6631, 0.8602, 0.6288], ["O", 0.7809, 0.6119, 0.7993], ["O", 0.7737, 0.6632, 0.8941], ["Y", 0.2079, 0.0814, 0.7305], ["O", 0.1366, 0.5416, 0.7288], ["O", 0.5534, 0.4272, 0.914], ["O", 0.5024, 0.639, 0.9168], ["O", 0.7966, 0.0164, 0.6793], ["O", 0.3356, 0.9723, 0.7189], ["Y", 0.5185, 0.4073, 0.7929], ["Ta", 0.0089, 0.3613, 0.9348], ["O", 0.3518, 0.7645, 0.7524], ["Ta", 0.6441, 0.9963, 0.6547], ["O", 0.0791, 0.3847, 0.8608], ["O", 0.102, 0.962, 0.6864], ["O", 0.9753, 0.3919, 0.6783], ["Ta", 0.5099, 0.3762, 0.722], ["O", 0.3255, 0.228, 0.8123], ["O", 0.2004, 0.3173, 0.7364], ["Ta", 0.1529, 0.295, 0.8839], ["O", 0.4419, 0.5813, 0.8026], ["O", 0.6482, 0.8238, 0.9652], ["O", 0.1495, 0.3398, 0.9645], ["O", 0.5442, 0.5023, 0.6862], ["O", 0.1762, 0.8801, 0.9647], ["Ta", 0.5908, 0.5649, 0.8802], ["O", 0.0466, 0.0609, 0.7648], ["Y", 0.5748, 0.1036, 0.7187], ["O", 0.2689, 0.6448, 0.8456], ["O", 0.0772, 0.1913, 0.6843], ["O", 0.6152, 0.4866, 0.8454], ["O", 0.9893, 0.2079, 0.9096], ["Ta", 0.0558, 0.5557, 0.8646], ["O", 0.3263, 0.1624, 0.6311], ["O", 0.0303, 0.5181, 0.9081], ["O", 0.8384, 0.1898, 0.9632], ["O", 0.1527, 0.9399, 0.9097], ["Ta", 0.8125, 0.3553, 0.6543], ["Ta", 0.3002, 0.9203, 0.8918], ["O", 0.3533, 0.6873, 0.9644], ["Ta", 0.7034, 0.6064, 0.6591], ["O", 0.4967, 0.9229, 0.6815], ["Ta", 0.3821, 0.422, 0.9298], ["Y", 0.3259, 0.5496, 0.7587], ["O", 0.368, 0.2261, 0.6958], ["O", 0.995, 0.5504, 0.8242], ["O", 0.1242, 0.1291, 0.8612], ["O", 0.7968, 0.5073, 0.6723], ["Y", 0.1766, 0.5897, 0.6545], ["O", 0.526, 0.5149, 0.63], ["Ta", 0.2253, 0.0747, 0.8359], ["Ta", 0.2099, 0.7609, 0.7284], ["O", 0.5338, 0.8983, 0.8168], ["Y", 0.3307, 0.347, 0.6591], ["O", 0.0805, 0.8099, 0.7467], ["Ta", 0.6898, 0.9878, 0.7893], ["Ta", 0.9612, 0.9941, 0.6693], ["O", 0.6601, 0.3425, 0.7224], ["Ta", 0.5061, 0.7968, 0.9365], ["O", 0.144, 0.7584, 0.8724], ["O", 0.463, 0.0945, 0.9131], ["O", 0.4124, 0.2363, 0.7529], ["O", 0.2451, 0.2191, 0.9203], ["O", 0.1732, 0.8215, 0.6295], ["O", 0.8216, 0.667, 0.6254], ["O", 0.1517, 0.3945, 0.7867], ["O", 0.6767, 0.1868, 0.6742], ["O", 0.8488, 0.484, 0.8686], ["O", 0.8694, 0.154, 0.7968], ["Ta", 0.0908, 0.3616, 0.7072], ["O", 0.354, 0.6796, 0.6268], ["O", 0.9893, 0.4888, 0.964], ["O", 0.3625, 0.4166, 0.8797], ["O", 0.3659, 0.8072, 0.9093], ["O", 0.1764, 0.3573, 0.6286], ["O", 0.7459, 0.8581, 0.781], ["O", 0.6702, 0.324, 0.8081], ["O", 0.0101, 0.0114, 0.9643], ["Y", 0.3005, 0.9666, 0.6642], ["O", 0.9928, 0.0038, 0.6295], ["O", 0.6433, 0.9836, 0.9207], ["O", 0.9293, 0.2457, 0.7356], ["O", 0.468, 0.4793, 0.9662], ["O", 0.6749, 0.3442, 0.6259], ["O", 0.0903, 0.9183, 0.8156], ["O", 0.6304, 0.0305, 0.7562], ["O", 0.7969, 0.3009, 0.919], ["O", 0.3539, 0.0309, 0.8562], ["O", 0.5011, 0.0083, 0.6278], ["Ta", 0.0252, 0.2277, 0.7684], ["O", 0.569, 0.7168, 0.8607], ["O", 0.8301, 0.6515, 0.963], ["Y", 0.937, 0.8224, 0.7811], ["Y", 0.8135, 0.5248, 0.9252], ["O", 0.1918, 0.7437, 0.687], ["O", 0.8109, 0.1771, 0.6288], ["O", 0.8096, 0.7855, 0.6761], ["O", 0.3375, 0.1711, 0.967], ["Ta", 0.7931, 0.4886, 0.8275], ["Ta", 0.1751, 0.0401, 0.9447], ["O", 0.9757, 0.4869, 0.6265], ["O", 0.5112, 0.9946, 0.966], ["O", 0.2153, 0.4469, 0.917]]}, "structure_after_r2scan": {"lattice_angstrom": [[9.228, 5.328, 0.0], [-9.228, 5.328, 0.0], [0.0, 0.0, 46.221]], "sites_fractional": [["Si", 0.9972, 0.499, 0.5912], ["Si", 0.1675, 0.8306, 0.5941], ["Si", 0.0005, 0.0012, 0.5929], ["Si", 0.1705, 0.3388, 0.5939], ["Si", 0.3394, 0.6706, 0.5923], ["Si", 0.3318, 0.1636, 0.5949], ["Si", 0.5051, 0.5037, 0.5937], ["Si", 0.6656, 0.8377, 0.5928], ["Si", 0.4991, 0.0017, 0.5922], ["Si", 0.6659, 0.3348, 0.5912], ["Si", 0.8341, 0.6687, 0.5906], ["Si", 0.8318, 0.1698, 0.5926], ["C", 0.1668, 0.6652, 0.5795], ["C", 0.332, 0.9995, 0.5798], ["C", 0.1674, 0.1684, 0.5807], ["C", 0.3379, 0.5022, 0.5795], ["C", 0.5019, 0.8376, 0.5784], ["C", 0.4979, 0.3332, 0.5801], ["C", 0.6671, 0.6708, 0.5793], ["C", 0.8345, 0.003, 0.58], ["C", 0.6661, 0.1681, 0.5786], ["C", 0.8328, 0.5013, 0.578], ["C", 0.0026, 0.8357, 0.5797], ["C", 0.0006, 0.3334, 0.5795], ["Si", 0.1667, 0.6664, 0.5386], ["Si", 0.3329, 0.9999, 0.5388], ["Si", 0.167, 0.167, 0.5391], ["Si", 0.3344, 0.5001, 0.5387], ["Si", 0.5003, 0.834, 0.5381], ["Si", 0.4988, 0.3329, 0.5388], ["Si", 0.6658, 0.6673, 0.5384], ["Si", 0.8335, 0.0007, 0.5386], ["Si", 0.6663, 0.1666, 0.5381], ["Si", 0.8333, 0.5001, 0.5377], ["Si", 0.0011, 0.8341, 0.5386], ["Si", 0.0003, 0.3329, 0.5385], ["C", 0.1667, 0.5, 0.5249], ["C", 0.3333, 0.8333, 0.5249], ["C", 0.1667, 1.0, 0.5249], ["C", 0.3333, 0.3333, 0.5249], ["C", 0.5, 0.6667, 0.5249], ["C", 0.5, 0.1667, 0.5249], ["C", 0.6667, 0.5, 0.5249], ["C", 0.8333, 0.8333, 0.5249], ["C", 0.6667, 1.0, 0.5249], ["C", 0.8333, 0.3333, 0.5249], ["C", 0.0, 0.6667, 0.5249], ["C", 0.0, 0.1667, 0.5249], ["Si", 0.1667, 0.5, 0.4839], ["Si", 0.3333, 0.8333, 0.4839], ["Si", 0.1667, 1.0, 0.4839], ["Si", 0.3333, 0.3333, 0.4839], ["Si", 0.5, 0.6667, 0.4839], ["Si", 0.5, 0.1667, 0.4839], ["Si", 0.6667, 0.5, 0.4839], ["Si", 0.8333, 0.8333, 0.4839], ["Si", 0.6667, 1.0, 0.4839], ["Si", 0.8333, 0.3333, 0.4839], ["Si", 0.0, 0.6667, 0.4839], ["Si", 0.0, 0.1667, 0.4839], ["C", 0.1667, 0.6667, 0.4703], ["C", 0.3333, 0.0, 0.4703], ["C", 0.1667, 0.1667, 0.4703], ["C", 0.3333, 0.5, 0.4703], ["C", 0.5, 0.8333, 0.4703], ["C", 0.5, 0.3333, 0.4703], ["C", 0.6667, 0.6667, 0.4703], ["C", 0.8333, 0.0, 0.4703], ["C", 0.6667, 0.1667, 0.4703], ["C", 0.8333, 0.5, 0.4703], ["C", 0.0, 0.8333, 0.4703], ["C", 0.0, 0.3333, 0.4703], ["Si", 0.1667, 0.6667, 0.4295], ["Si", 0.3333, 0.0, 0.4295], ["Si", 0.1667, 0.1667, 0.4295], ["Si", 0.3333, 0.5, 0.4295], ["Si", 0.5, 0.8333, 0.4295], ["Si", 0.5, 0.3333, 0.4295], ["Si", 0.6667, 0.6667, 0.4295], ["Si", 0.8333, 0.0, 0.4295], ["Si", 0.6667, 0.1667, 0.4295], ["Si", 0.8333, 0.5, 0.4295], ["Si", 0.0, 0.8333, 0.4295], ["Si", 0.0, 0.3333, 0.4295], ["C", 1.0, 0.5, 0.416], ["C", 0.1667, 0.8333, 0.416], ["C", 0.0, 0.0, 0.416], ["C", 0.1667, 0.3333, 0.416], ["C", 0.3333, 0.6667, 0.416], ["C", 0.3333, 0.1667, 0.416], ["C", 0.5, 0.5, 0.416], ["C", 0.6667, 0.8333, 0.416], ["C", 0.5, 1.0, 0.416], ["C", 0.6667, 0.3333, 0.416], ["C", 0.8333, 0.6667, 0.416], ["C", 0.8333, 0.1667, 0.416], ["Si", 1.0, 0.5, 0.375], ["Si", 0.1667, 0.8333, 0.375], ["Si", 0.0, 0.0, 0.375], ["Si", 0.1667, 0.3333, 0.375], ["Si", 0.3333, 0.6667, 0.375], ["Si", 0.3333, 0.1667, 0.375], ["Si", 0.5, 0.5, 0.375], ["Si", 0.6667, 0.8333, 0.375], ["Si", 0.5, 1.0, 0.375], ["Si", 0.6667, 0.3333, 0.375], ["Si", 0.8333, 0.6667, 0.375], ["Si", 0.8333, 0.1667, 0.375], ["C", 0.1667, 0.6667, 0.3613], ["C", 0.3333, 0.0, 0.3613], ["C", 0.1667, 0.1667, 0.3613], ["C", 0.3333, 0.5, 0.3613], ["C", 0.5, 0.8333, 0.3613], ["C", 0.5, 0.3333, 0.3613], ["C", 0.6667, 0.6667, 0.3613], ["C", 0.8333, 0.0, 0.3613], ["C", 0.6667, 0.1667, 0.3613], ["C", 0.8333, 0.5, 0.3613], ["C", 0.0, 0.8333, 0.3613], ["C", 0.0, 0.3333, 0.3613], ["H", 0.1667, 0.6667, 0.3382], ["H", 0.3333, 0.0, 0.3382], ["H", 0.1667, 0.1667, 0.3382], ["H", 0.3333, 0.5, 0.3382], ["H", 0.5, 0.8333, 0.3382], ["H", 0.5, 0.3333, 0.3382], ["H", 0.6667, 0.6667, 0.3382], ["H", 0.8333, 0.0, 0.3382], ["H", 0.6667, 0.1667, 0.3382], ["H", 0.8333, 0.5, 0.3382], ["H", 0.0, 0.8333, 0.3382], ["H", 0.0, 0.3333, 0.3382], ["Si", 0.996, 0.4958, 0.9991], ["Si", 0.1674, 0.8365, 0.0002], ["Si", 0.9988, 0.9983, 0.0006], ["Si", 0.1616, 0.3323, 0.0002], ["Si", 0.3357, 0.6681, 0.9996], ["Si", 0.3356, 0.1665, 0.0026], ["Si", 0.4955, 0.4957, 0.0013], ["Si", 0.6645, 0.8289, 0.0005], ["Si", 0.502, 0.9974, 0.0017], ["Si", 0.6648, 0.3272, 0.9989], ["Si", 0.8312, 0.661, 0.9982], ["Si", 0.8336, 0.1673, 0.999], ["C", 0.1656, 0.6662, 0.0116], ["C", 0.335, 0.9989, 0.0145], ["C", 0.166, 0.1664, 0.0137], ["C", 0.3301, 0.4989, 0.0136], ["C", 0.4998, 0.831, 0.0146], ["C", 0.5017, 0.3326, 0.014], ["C", 0.6654, 0.6628, 0.0131], ["C", 0.8324, 0.9988, 0.0125], ["C", 0.6673, 0.1648, 0.0139], ["C", 0.8309, 0.4958, 0.0129], ["C", 0.9975, 0.8308, 0.0131], ["C", 0.9976, 0.3322, 0.014], ["Si", 0.1662, 0.6664, 0.0537], ["Si", 0.3336, 0.9995, 0.0549], ["Si", 0.1662, 0.1668, 0.0546], ["Si", 0.3324, 0.5, 0.0544], ["Si", 0.4999, 0.8326, 0.0548], ["Si", 0.5011, 0.3334, 0.0547], ["Si", 0.6666, 0.6657, 0.0542], ["Si", 0.8331, 1.0, 0.0541], ["Si", 0.6674, 0.1669, 0.0544], ["Si", 0.8326, 0.4988, 0.0539], ["Si", 0.9991, 0.8324, 0.0541], ["Si", 0.9991, 0.3331, 0.0544], ["C", 0.1667, 0.5, 0.068], ["C", 0.3333, 0.8333, 0.068], ["C", 0.1667, 1.0, 0.068], ["C", 0.3333, 0.3333, 0.068], ["C", 0.5, 0.6667, 0.068], ["C", 0.5, 0.1667, 0.068], ["C", 0.6667, 0.5, 0.068], ["C", 0.8333, 0.8333, 0.068], ["C", 0.6667, 1.0, 0.068], ["C", 0.8333, 0.3333, 0.068], ["C", 0.0, 0.6667, 0.068], ["C", 0.0, 0.1667, 0.068], ["Si", 0.1667, 0.5, 0.1089], ["Si", 0.3333, 0.8333, 0.1089], ["Si", 0.1667, 1.0, 0.1089], ["Si", 0.3333, 0.3333, 0.1089], ["Si", 0.5, 0.6667, 0.1089], ["Si", 0.5, 0.1667, 0.1089], ["Si", 0.6667, 0.5, 0.1089], ["Si", 0.8333, 0.8333, 0.1089], ["Si", 0.6667, 1.0, 0.1089], ["Si", 0.8333, 0.3333, 0.1089], ["Si", 0.0, 0.6667, 0.1089], ["Si", 0.0, 0.1667, 0.1089], ["C", 0.1667, 0.6667, 0.1226], ["C", 0.3333, 0.0, 0.1226], ["C", 0.1667, 0.1667, 0.1226], ["C", 0.3333, 0.5, 0.1226], ["C", 0.5, 0.8333, 0.1226], ["C", 0.5, 0.3333, 0.1226], ["C", 0.6667, 0.6667, 0.1226], ["C", 0.8333, 0.0, 0.1226], ["C", 0.6667, 0.1667, 0.1226], ["C", 0.8333, 0.5, 0.1226], ["C", 0.0, 0.8333, 0.1226], ["C", 0.0, 0.3333, 0.1226], ["Si", 0.1667, 0.6667, 0.1634], ["Si", 0.3333, 0.0, 0.1634], ["Si", 0.1667, 0.1667, 0.1634], ["Si", 0.3333, 0.5, 0.1634], ["Si", 0.5, 0.8333, 0.1634], ["Si", 0.5, 0.3333, 0.1634], ["Si", 0.6667, 0.6667, 0.1634], ["Si", 0.8333, 0.0, 0.1634], ["Si", 0.6667, 0.1667, 0.1634], ["Si", 0.8333, 0.5, 0.1634], ["Si", 0.0, 0.8333, 0.1634], ["Si", 0.0, 0.3333, 0.1634], ["C", 1.0, 0.5, 0.1769], ["C", 0.1667, 0.8333, 0.1769], ["C", 0.0, 0.0, 0.1769], ["C", 0.1667, 0.3333, 0.1769], ["C", 0.3333, 0.6667, 0.1769], ["C", 0.3333, 0.1667, 0.1769], ["C", 0.5, 0.5, 0.1769], ["C", 0.6667, 0.8333, 0.1769], ["C", 0.5, 1.0, 0.1769], ["C", 0.6667, 0.3333, 0.1769], ["C", 0.8333, 0.6667, 0.1769], ["C", 0.8333, 0.1667, 0.1769], ["Si", 1.0, 0.5, 0.2179], ["Si", 0.1667, 0.8333, 0.2179], ["Si", 0.0, 0.0, 0.2179], ["Si", 0.1667, 0.3333, 0.2179], ["Si", 0.3333, 0.6667, 0.2179], ["Si", 0.3333, 0.1667, 0.2179], ["Si", 0.5, 0.5, 0.2179], ["Si", 0.6667, 0.8333, 0.2179], ["Si", 0.5, 1.0, 0.2179], ["Si", 0.6667, 0.3333, 0.2179], ["Si", 0.8333, 0.6667, 0.2179], ["Si", 0.8333, 0.1667, 0.2179], ["C", 0.1667, 0.6667, 0.2315], ["C", 0.3333, 0.0, 0.2315], ["C", 0.1667, 0.1667, 0.2315], ["C", 0.3333, 0.5, 0.2315], ["C", 0.5, 0.8333, 0.2315], ["C", 0.5, 0.3333, 0.2315], ["C", 0.6667, 0.6667, 0.2315], ["C", 0.8333, 0.0, 0.2315], ["C", 0.6667, 0.1667, 0.2315], ["C", 0.8333, 0.5, 0.2315], ["C", 0.0, 0.8333, 0.2315], ["C", 0.0, 0.3333, 0.2315], ["H", 0.1667, 0.6667, 0.2547], ["H", 0.3333, 0.0, 0.2547], ["H", 0.1667, 0.1667, 0.2547], ["H", 0.3333, 0.5, 0.2547], ["H", 0.5, 0.8333, 0.2547], ["H", 0.5, 0.3333, 0.2547], ["H", 0.6667, 0.6667, 0.2547], ["H", 0.8333, 0.0, 0.2547], ["H", 0.6667, 0.1667, 0.2547], ["H", 0.8333, 0.5, 0.2547], ["H", 0.0, 0.8333, 0.2547], ["H", 0.0, 0.3333, 0.2547], ["O", 0.516, 0.4888, 0.7498], ["Ta", 0.453, 0.6777, 0.8313], ["Ta", 0.6364, 0.1323, 0.9359], ["O", 0.6576, 0.3066, 0.9633], ["O", 0.265, 0.4611, 0.6859], ["O", 0.6641, 0.8555, 0.6285], ["O", 0.7827, 0.5866, 0.7994], ["O", 0.7821, 0.6382, 0.8942], ["Y", 0.2152, 0.0593, 0.7301], ["O", 0.1365, 0.5162, 0.7291], ["O", 0.5597, 0.4093, 0.9142], ["O", 0.513, 0.6254, 0.9167], ["O", 0.803, 0.0081, 0.6787], ["O", 0.3365, 0.9467, 0.7194], ["Y", 0.526, 0.3791, 0.7923], ["Ta", 0.0147, 0.3505, 0.9348], ["O", 0.3548, 0.7364, 0.7523], ["Ta", 0.6499, 0.9922, 0.6545], ["O", 0.0901, 0.3706, 0.8606], ["O", 0.1035, 0.9451, 0.6864], ["O", 0.977, 0.373, 0.6785], ["Ta", 0.517, 0.3602, 0.721], ["O", 0.3296, 0.1996, 0.81], ["O", 0.2025, 0.2899, 0.736], ["Ta", 0.1614, 0.2798, 0.8839], ["O", 0.4402, 0.547, 0.8032], ["O", 0.6502, 0.8167, 0.9654], ["O", 0.1453, 0.3319, 0.9649], ["O", 0.546, 0.4834, 0.6858], ["O", 0.1781, 0.8711, 0.9651], ["Ta", 0.6014, 0.5424, 0.8795], ["O", 0.0511, 0.0317, 0.7635], ["Y", 0.5729, 0.094, 0.7189], ["O", 0.28, 0.6308, 0.8464], ["O", 0.0831, 0.1762, 0.6829], ["O", 0.6237, 0.4579, 0.8454], ["O", 0.9964, 0.1984, 0.9095], ["Ta", 0.0643, 0.5407, 0.8645], ["O", 0.3278, 0.1558, 0.6305], ["O", 0.0398, 0.5038, 0.9078], ["O", 0.8369, 0.1795, 0.9634], ["O", 0.1602, 0.9277, 0.9097], ["Ta", 0.8167, 0.3478, 0.6542], ["Ta", 0.3065, 0.9068, 0.8917], ["O", 0.3565, 0.6817, 0.964], ["Ta", 0.7053, 0.5942, 0.6586], ["O", 0.5032, 0.916, 0.6815], ["Ta", 0.3909, 0.4088, 0.9294], ["Y", 0.3252, 0.5215, 0.7593], ["O", 0.3786, 0.2042, 0.695], ["O", 0.0062, 0.5358, 0.8232], ["O", 0.1348, 0.1175, 0.8604], ["O", 0.8044, 0.5014, 0.6726], ["Y", 0.1827, 0.5646, 0.6545], ["O", 0.5253, 0.5077, 0.63], ["Ta", 0.2257, 0.052, 0.8348], ["Ta", 0.2146, 0.7361, 0.7281], ["O", 0.5398, 0.8646, 0.814], ["Y", 0.3336, 0.3291, 0.6588], ["O", 0.0832, 0.7797, 0.7467], ["Ta", 0.6885, 0.9506, 0.7852], ["Ta", 0.9631, 0.9779, 0.6688], ["O", 0.6742, 0.3395, 0.7219], ["Ta", 0.5099, 0.7805, 0.936], ["O", 0.1472, 0.7419, 0.8726], ["O", 0.4682, 0.08, 0.9125], ["O", 0.4283, 0.2093, 0.7511], ["O", 0.2489, 0.2061, 0.9196], ["O", 0.1706, 0.8207, 0.629], ["O", 0.8249, 0.6634, 0.6256], ["O", 0.1498, 0.363, 0.7868], ["O", 0.68, 0.1806, 0.6746], ["O", 0.8569, 0.4581, 0.8671], ["O", 0.8674, 0.1115, 0.7952], ["Ta", 0.0909, 0.3386, 0.707], ["O", 0.3544, 0.6805, 0.6269], ["O", 0.9874, 0.4811, 0.9634], ["O", 0.3727, 0.4027, 0.8797], ["O", 0.3738, 0.7928, 0.9083], ["O", 0.1834, 0.3573, 0.6289], ["O", 0.744, 0.822, 0.7754], ["O", 0.6807, 0.2985, 0.8064], ["O", 0.0139, 0.0053, 0.9642], ["Y", 0.3036, 0.9481, 0.6635], ["O", 0.9944, 0.9965, 0.6292], ["O", 0.6468, 0.9712, 0.9211], ["O", 0.9328, 0.2217, 0.7357], ["O", 0.4682, 0.4715, 0.9662], ["O", 0.6771, 0.3419, 0.6266], ["O", 0.0858, 0.8965, 0.8151], ["O", 0.6338, 0.005, 0.7529], ["O", 0.8024, 0.2893, 0.9192], ["O", 0.3541, 0.0096, 0.8553], ["O", 0.5041, 0.0045, 0.628], ["Ta", 0.0276, 0.1974, 0.7678], ["O", 0.5827, 0.6941, 0.8596], ["O", 0.8304, 0.6491, 0.9636], ["Y", 0.9388, 0.7933, 0.7797], ["Y", 0.8148, 0.5088, 0.9292], ["O", 0.2012, 0.7228, 0.6866], ["O", 0.8134, 0.1742, 0.6288], ["O", 0.8066, 0.7716, 0.6766], ["O", 0.3369, 0.164, 0.9668], ["Ta", 0.8019, 0.4623, 0.8264], ["Ta", 0.1765, 0.0276, 0.9447], ["O", 0.9801, 0.4824, 0.627], ["O", 0.5133, 0.9945, 0.9663], ["O", 0.2253, 0.4341, 0.9168]]}, "definitions": "The barrier for holes is the channel's valence edge less the insulator's, and that for electrons is the insulator's conduction edge less the channel's. By our own rule, the glass's valence edge passes over one filled level for every 20 anions, which in oxides usually puts it 0.2 to 0.7 eV under the highest, and with nitrogen can put it further. Its conduction edge passes over up to as many empty levels that are spread over fewer than ten atoms.", "run_times": ["r²SCAN and HSE06 on the channel's crystal (8 atoms): 8 s on 16 vCPUs (Intel Xeon).", "melt, quench and vibrations of the glass with PET-MAD, 6 runs (96 atoms): 1,650 to 1,811 s each on 4 vCPUs (AMD EPYC).", "r²SCAN relaxation of the glass in the DFT code, 6 runs (96 atoms): 253 to 549 s each on 16 vCPUs (AMD EPYC, Intel Xeon).", "levels of the glass in the DFT code, once with HSE06 and twice with dielectric-dependent PBE0, 6 runs (96 atoms): 205 to 773 s each on 16 vCPUs (AMD EPYC, Intel Xeon).", "melt and quench of the insulator on the channel with PET-MAD, 10 runs (276 atoms): 785 to 1,964 s each on 16 vCPUs (AMD EPYC, Intel Xeon).", "r²SCAN relaxation of the stack in the DFT code, 10 runs (372 atoms): 167 to 410 s each on 16 vCPUs (AMD EPYC, Intel Xeon)."]}